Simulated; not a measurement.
{"formula": "NbMoRu", "space_group": "P4/nmm", "property": "relaxed structure and formation energy", "method": {"name": "r²SCAN", "program": "dft", "known_error": "On alloys and other crystals with few anions or none in our tests, it missed measured formation enthalpies by 0.05 eV per atom and volumes by 1.5% on average. Its competing phases and elements may have used any of our builds. Put on one zero, their energies agreed within 0.13 meV per atom in nine of ten, but about one magnetic run in fifty ended in another state."}, "notes": ["A learned potential took the relaxation's first steps, and DFT finished it. No distortion of lower symmetry was looked for, except any that an order of spins or orbitals brings, so the crystal may be unstable against one.", "The hull is built from a list of measured and predicted phases of these elements, in the same method. Most of those were relaxed by a learned potential and then loosely by DFT, which in a few left the potential's cell as it was.", "In our tests the cohesive energies of 22 transition metals missed by 0.4 eV per atom on average, and a compound carries its elements' errors in proportion.", "The states at the Fermi level are averaged over about 0.1 eV.", "The formation energy is relative to bcc Nb, bcc Mo and hcp Ru.", "Our list of phases has no other structure of this formula, so none was compared."], "values": {"formation_energy_eV_per_atom": -0.113, "energy_above_hull_meV_per_atom": 107, "cohesive_energy_eV_per_atom": 6.23, "band_gap_eV": 0.0, "states_at_fermi_level_per_eV_per_atom": 0.65, "unenhanced_sommerfeld_coefficient_mJ_per_K2_per_mol_of_atoms": 1.53, "density_g_per_cm3": 10.1, "volume_Å3_per_atom": 15.88, "magnetic_order": "none", "dimensions_of_bonding": 3, "is_polar": false, "nearest_neighbours_Å": {"Nb–Ru": 2.62, "Mo–Mo": 2.68}, "neighbours": {"Nb": "5 Ru (4 at 2.62 and 1 at 3.21 Å), 5 Mo (4 at 2.83 and 1 at 3.21 Å) and 4 Nb at 3.16 Å", "Mo": "8 Mo (4 at 2.68 and 4 at 3.16 Å), 5 Nb (4 at 2.83 and 1 at 3.21 Å) and 1 Ru at 3.10 Å", "Ru": "5 Nb (4 at 2.62 and 1 at 3.21 Å), 8 Ru (4 at 2.90 and 4 at 3.16 Å) and 1 Mo at 3.10 Å"}, "lowest_mixture_of_other_formulas": [{"formula": "Nb3Ru5", "space_group": "Pbam", "share_of_atoms": 0.381, "formation_energy_eV_per_atom": -0.292, "structure_is_from": "our own calculations"}, {"formula": "Nb2MoRu", "space_group": "Fm-3m", "share_of_atoms": 0.381, "formation_energy_eV_per_atom": -0.284, "structure_is_from": "the Materials Project"}, {"formula": "Mo", "share_of_atoms": 0.238}], "energy_above_that_mixture_meV_per_atom": 107}, "structure": {"origin_choice": 2, "cell": {"a": 3.164, "c": 9.521}, "sites": [["Nb", "2c", 0.25, 0.25, 0.2402], ["Mo", "2c", 0.25, 0.25, 0.5773], ["Ru", "2c", 0.25, 0.25, 0.9028]], "relaxed_in": "r²SCAN", "before_relaxation": {"source": "a calculated one from the Alexandria database", "space_group": "P4/nmm", "origin_choice": 2, "cell": {"a": 3.188, "c": 9.542}, "sites": [["Nb", "2c", 0.25, 0.25, 0.2411], ["Mo", "2c", 0.25, 0.25, 0.5775], ["Ru", "2c", 0.25, 0.25, 0.9033]]}}, "notes_on_the_results": {"notes": ["No lower state came from starting with parallel or opposed spins. The first, coarse run had moments, which died in the relaxation."]}, "run_times": {"relaxation_and_ground_state": ["The learned potential PET-MAD, first guess at the structure, which DFT may not use (6 atoms): 13 s on 4 vCPUs (AMD EPYC).", "r²SCAN single point, 10 runs: from 6 s (6 atoms, 324 k-points, light settings) to 32 s (12 atoms, 162 k-points, spin-polarised, light settings) on 4 vCPUs (Intel Xeon), summing to 2.5 min.", "r²SCAN single point (12 atoms, 192 k-points, spin-polarised, light settings): 10 s on 16 vCPUs (AMD EPYC).", "r²SCAN relaxation, 3 runs (6 atoms): from 12 s (968 k-points, 5 steps) to 22 s (392 k-points, spin-polarised, 6 steps) on 16 vCPUs, summing to 51 s.", "r²SCAN single point with band energies (6 atoms, 486 k-points, bands at 234 k-points): 35 s on 4 vCPUs (Intel Xeon).", "Together these used 29 vCPU-minutes."]}}